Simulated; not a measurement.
{"formula": "C28H38Br2Cu2N2P2PtS2", "space_group": "P-1", "property": "spin–orbit splittings at the band edges", "method": {"name": "r²SCAN with spin–orbit coupling", "program": "dft", "known_error": "In our tests on 11 semiconductors with no atom heavier than tellurium, r²SCAN's split-off energies were typically 5% under the measured ones (in Carrier and Wei, arXiv:cond-mat/0403409), while its gaps are usually too narrow, and its spin splittings have had only one test against measurement (Sakano et al., arXiv:1205.3005)."}, "notes": ["The bands, and so the gap, were made self-consistent with spin–orbit coupling, with no atom moved.", "The crystal has an inversion, which with time reversal keeps every level twofold, so no band's spins are split.", "Coordinates of k are in the reciprocal axes of the conventional cell.", "The remaining notes are on the crystal's structure and ground state.", "r²SCAN binds monovalent Cu in halides too weakly against divalent Cu and the metal, by 0.3 to 0.5 eV for each Cu atom in our tests against measurement. So it makes the real CuCl, CuBr and CuI unstable, and halides with less Cu too stable.", "r²SCAN+rVV10 puts Cu's and Ag's filled d levels too high, so such a compound's gap is typically 0.6 to 1.1 eV too narrow, and can close."], "structure": {"cell": {"a": 9.076, "b": 9.545, "c": 9.897, "alpha": 78.07, "beta": 82.98, "gamma": 89.43}, "sites": [["N", "2i", 0.0352, 0.7244, 0.4601], ["H", "2i", 0.0284, 0.354, 0.0775], ["H", "2i", 0.0381, 0.601, 0.1897], ["H", "2i", 0.0866, 0.6594, 0.7593], ["H", "2i", 0.1159, 0.4676, 0.3142], ["H", "2i", 0.1186, 0.1532, 0.3645], ["H", "2i", 0.159, 0.9854, 0.317], ["H", "2i", 0.1642, 0.0743, 0.6363], ["H", "2i", 0.1649, 0.686, 0.9081], ["H", "2i", 0.1729, 0.9035, 0.5884], ["H", "2i", 0.2201, 0.373, 0.6029], ["H", "2i", 0.2267, 0.6171, 0.2157], ["H", "2i", 0.2309, 0.1452, 0.2043], ["H", "2i", 0.2825, 0.9401, 0.7151], ["H", "2i", 0.3356, 0.8387, 0.4021], ["H", "2i", 0.3393, 0.5942, 0.466], ["H", "2i", 0.41, 0.4378, 0.9613], ["H", "2i", 0.4731, 0.3364, 0.1751], ["H", "2i", 0.4908, 0.7558, 0.3223], ["H", "2i", 0.4978, 0.9409, 0.3262], ["Pt", "1a", 0, 0, 0], ["Cu", "2i", 0.3561, 0.0922, 0.9561], ["C", "2i", 0.0661, 0.7015, 0.8543], ["C", "2i", 0.0709, 0.6618, 0.3737], ["C", "2i", 0.1159, 0.5817, 0.2671], ["C", "2i", 0.1361, 0.0979, 0.2779], ["C", "2i", 0.1514, 0.1513, 0.9142], ["C", "2i", 0.1765, 0.9596, 0.6736], ["C", "2i", 0.2396, 0.2562, 0.8693], ["C", "2i", 0.2851, 0.4377, 0.6525], ["C", "2i", 0.3041, 0.3899, 0.793], ["C", "2i", 0.3532, 0.5628, 0.5749], ["C", "2i", 0.3939, 0.4733, 0.853], ["C", "2i", 0.4419, 0.6452, 0.6355], ["C", "2i", 0.4563, 0.836, 0.3831], ["C", "2i", 0.461, 0.5987, 0.776], ["P", "2i", 0.0286, 0.8915, 0.8103], ["S", "2i", 0.4656, 0.1967, 0.4551], ["Br", "2i", 0.3913, 0.8392, 0.0283]], "relaxed_in": "r²SCAN+rVV10", "starting_structure": "a measured one from the Crystallography Open Database"}, "values": {"r²SCAN_gap_without_the_coupling_eV": 2.55, "r²SCAN_gap_with_the_coupling_eV": 2.51, "valence_top_at": "zone-boundary point k = (0.5, 0, 0)", "conduction_bottom_at": "near k = (−0.04, 0.42, 0.08)", "valence_spin_splitting_meV": 0, "valence_spin_splitting_coefficient_α_eV_Å": 0, "conduction_spin_splitting_meV": 0, "conduction_spin_splitting_coefficient_α_eV_Å": 0}, "ground_state": {"method": "r²SCAN+rVV10", "program": "dft", "energy_above_hull_meV_per_atom": 207, "magnetic_order": "none"}, "notes_on_the_results": {"notes": ["Without the coupling, neither edge is a threefold level that lies clear of the other bands, so no split-off energy is given.", "The remaining notes are on the crystal's structure and ground state.", "The crystal's relaxation began in space group P1 with 77 atoms in the primitive cell, and ended within 0.03 Å of the higher symmetry of space group P-1."]}, "run_times": {"this_property": ["r²SCAN single point, 2 runs (77 atoms): 27 s (18 k-points) and 56 s (48 k-points) on 16 vCPUs (AMD EPYC).", "r²SCAN single point with band energies, 3 runs (77 atoms, 18 k-points): from 38 s (bands at 15 k-points) to 1.8 min (bands at 74 k-points) on 16 vCPUs (AMD EPYC), summing to 4.0 min.", "r²SCAN+SOC single point with band energies (77 atoms, 18 k-points, with a search for the band edges over many further k-points): 69 s on 16 vCPUs (AMD EPYC).", "Together these used 1.7 vCPU-hours."]}}